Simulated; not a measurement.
{"formula": "Mn6O7F5", "space_group": "Amm2", "property": "refractive index and optical absorption", "method": {"name": "r²SCAN+U by independent particles, moved to HSE06's gap, without excitons, local fields, phonons or spin–orbit coupling", "program": "dft", "known_error": "We have no test on magnets, and in our tests on 54 other crystals with direct gaps over 1.2 eV, it missed the refractive index measured below the gap by 3% on average."}, "notes": ["The onsets share the error of HSE06's gap. In our tests on 44 magnetic insulators of 3d metals, HSE06 missed the measured gap, mostly an edge of absorption, by 0.7 eV on average, and was usually too wide.", "The remaining notes are on the crystal's structure and ground state.", "In our tests on oxides, the gap in r²SCAN with a U missed measured ones by 0.5 eV on average, and was about as often too wide as too narrow.", "r²SCAN+U can choose the wrong magnetic order, or give one to a crystal that really has none."], "caution": "Some of these results are doubtful; see the notes after them.", "values": {"refractive_index_at_long_wavelengths": 2.17, "electronic_permittivity": 4.73, "refractive_index_at_589_nm": 2.33, "refractive_index_at_589_nm_by_polarisation": {"along a": 2.29, "along b": 2.48, "along c": 2.21}, "birefringence_at_long_wavelengths": 0.323, "birefringence_at_589_nm": 0.279, "abbe_number": null, "onset_of_direct_absorption_at_1_per_μm_eV": 2.48, "onset_above_band_gap_eV": 0.24, "onset_of_direct_absorption_at_10_per_μm_eV": 2.94, "direct_absorption_at_589_nm_per_μm": 0, "efficiency_of_an_ideal_solar_cell_0.5_μm_thick_by_direct_absorption_percent": 11.3}, "structure": {"cell": {"a": 8.928, "b": 6.16, "c": 6.928}, "sites": [["Mn", "2a", 0, 0, 0], ["Mn", "2b", 0.5, 0, 0.4747], ["Mn", "4c", 0.1552, 0, 0.4679], ["Mn", "4c", 0.3319, 0, 0.9756], ["O", "2a", 0, 0, 0.2811], ["O", "4e", 0.5, 0.1974, 0.97], ["O", "8f", 0.1623, 0.196, 0.987], ["F", "2a", 0, 0, 0.7188], ["F", "4c", 0.3224, 0, 0.6567], ["F", "4c", 0.3355, 0, 0.2815]], "relaxed_in": "r²SCAN+U (U = 1.7 eV on Mn)", "starting_structure": "a calculated one from the Materials Project"}, "ground_state": {"method": "r²SCAN+U", "program": "dft", "energy_above_hull_meV_per_atom": 36, "magnetic_order": "ferrimagnetic", "kind_of_order_is_decided_in_this_method": false}, "notes_on_the_results": {"notes": ["Every transition is moved up by 1.24 eV, which makes the least direct gap 2.46 eV, as in HSE06. The band gap in HSE06 is 2.24 eV, and without a phonon or the flip of a spin nothing is absorbed between the two.", "The transition across r²SCAN+U's least direct gap, at Γ, is weak: its Kane energy 2|p|²/m is 0.22 eV, as a mean over polarisations (0.02 along a, 0.00 along b and 0.64 along c). The first transition at that point whose mean Kane energy is 1 eV or more lies 1.70 eV higher.", "Some polarisation reaches 1 per μm at 2.46 eV, and at 2.92 eV all of them do, a spread of 0.47 eV. By axis, it is first reached at 2.86 eV along a, 2.63 eV along b and 2.46 eV along c.", "Up to 9 eV, the mean ε₂, smoothed by 0.1 eV, has peaks of 1.7 at 3.0 eV and 6.9 at 6.0 eV.", "The mean index rises by 0.2331 from 656 to 486 nm, for an Abbe number of 5.7, which doesn't count, since the crystal absorbs at or near those wavelengths.", "Sunlight (AM1.5G) offers 9.9 mA/cm² above the band gap of 2.24 eV, of which a film 500 nm thick on a mirror, with no reflection at its front, absorbs 6.4 by direct transitions. With only the radiative loss of a perfect absorber with that gap, a film's efficiency would be 11.3%. That is as uncertain as the absorption near the edge.", "The shift exceeds the gap that it corrects, so the strength of the absorption near the edge is uncertain. Where that absorption is strong, the index is uncertain too, even at long wavelengths. In a magnet one shift for all transitions is crude, and those within an ion's own shell, which colour many such crystals, are missing. Its magnetic order, with its orbitals, has less symmetry than the given structure, and so adds to any difference between polarisations. Domains, or warmth, would average that part out.", "The order of its spins splits polarisations that the given structure makes alike, so the spread of the onsets is unsure, and the birefringence may owe something to that order.", "The remaining notes are on the crystal's structure and ground state.", "Another structure of this formula, one from the Materials Project in space group Cm, lies 10 meV per atom below the crystal.", "The magnetic order is undecided, since the runs disagree on how the lowest states rank.", "In its magnetic order, a distortion shifts atoms by up to 0.03 Å, which is averaged out in the structure that is given."]}, "run_times": {"this_property": ["HSE06 single point with band energies (18 atoms, 48 k-points, bands at 6 k-points, spin-polarised): 1.8 min on 16 vCPUs (Intel Xeon).", "r²SCAN+U single point with independent-particle optics (18 atoms, 240 k-points, 120-point k-mesh for the optics, 160 bands, k·p interpolation between the k-points, spin-polarised): 3.0 min on 16 vCPUs (Intel Xeon).", "r²SCAN+U single point with independent-particle optics (18 atoms, 240 k-points, 1 k-point for the optics, 53 empty bands, spin-polarised): 2.5 min on 16 vCPUs (Intel Xeon).", "Together these used 1.9 vCPU-hours."]}}